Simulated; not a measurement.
{"formula": "Ba3Al2P4", "space_group": "Pnma", "property": "Seebeck coefficient against doping and temperature", "of": {"carriers": "holes"}, "method": {"name": "Boltzmann equation at a constant relaxation time, on HSE06's bands with spin–orbit coupling, as our own script fitted them to its levels and r²SCAN's", "program": "The DFT code and BoltzTraP2 26.3.1", "known_error": "In our only tests with gaps over 1 eV in r²SCAN, on three oxides and TiCoSb, whose gaps reach 2.2 eV, it fell short of all 14 measured coefficients, typically by a third. Our checks add no k-points between the lines that a note describes, so a value can occasionally be off by several times what they show, above all where many bands cross near an edge, as in a supercell."}, "notes": ["Each mass is that of one parabolic band with as many holes and the same conductivity or Seebeck coefficient.", "The values without an axis are for grains of all orientations side by side.", "While one sign of carrier conducts, the coefficient depends on how the relaxation time changes with energy, and not on its length. The second set of values has scattering in proportion to the density of states, which in doped crystals missed measurements by more, nearly always falling short, and sometimes had the wrong sign.", "The highest power factor is sought among the dopings of 10¹⁷ to 10²¹ per cm³ that give the coefficient the carriers' own sign, and leave the Fermi level within 0.5 eV of the gap.", "Doping only moves the Fermi level in the static crystal's bands, which is crude at 10²¹ per cm³. Phonon drag and polarons are left out, and whether the crystal can be so doped or so heated isn't calculated.", "The remaining notes are on the crystal's structure and ground state.", "The gap in r²SCAN+rVV10 is typically 20 to 30% too narrow, by our tests."], "values": {"net_doping_per_cm3": [1e+18, 1e+19, 1e+20, 1e+21], "seebeck_coefficient_microvolt_per_K": {"300 K": [594, 397, 208, 53], "600 K": [675, 477, 281, 97], "900 K": [716, 518, 320, 128]}, "seebeck_coefficient_with_scattering_by_density_of_states_microvolt_per_K": {"300 K": [544, 347, 161, 44], "600 K": [633, 435, 241, 75], "900 K": [679, 481, 284, 97]}, "seebeck_coefficient_by_axis_microvolt_per_K": {"a": {"300 K": [614, 416, 226, 71], "600 K": [692, 494, 297, 102], "900 K": [722, 523, 325, 123]}, "b": {"300 K": [576, 378, 182, -10], "600 K": [631, 432, 233, 42], "900 K": [677, 479, 282, 107]}, "c": {"300 K": [574, null, null, null], "600 K": [null, null, null, null], "900 K": [null, null, null, null]}}, "conductivity_over_relaxation_time_1e18_per_ohm_m_s": {"300 K": [0.018, 0.18, 1.7, 13], "600 K": [0.014, 0.14, 1.4, 11], "900 K": [0.012, 0.12, 1.1, 9.4]}, "conductivity_over_relaxation_time_by_axis_1e18_per_ohm_m_s": {"a": {"300 K": [0.025, 0.25, 2.5, 25], "600 K": [0.024, 0.24, 2.4, 22], "900 K": [0.021, 0.21, 2.1, 18]}, "b": {"300 K": [0.013, 0.13, 1.2, 4.8], "600 K": [0.0082, 0.082, 0.76, 3.8], "900 K": [0.0055, 0.054, 0.52, 3.3]}, "c": {"300 K": [0.014, null, null, null], "600 K": [null, null, null, null], "900 K": [null, null, null, null]}}, "undoped_seebeck_coefficient_microvolt_per_K": {"900 K": -172}, "undoped_seebeck_coefficient_with_scattering_by_density_of_states_microvolt_per_K": {"900 K": -268}, "undoped_seebeck_coefficient_by_axis_microvolt_per_K": {"a": {"900 K": null}, "b": {"900 K": -356}, "c": {"900 K": null}}, "undoped_conductivity_over_relaxation_time_1e18_per_ohm_m_s": {"900 K": 3.1e-05}, "undoped_conductivity_over_relaxation_time_by_axis_1e18_per_ohm_m_s": {"a": {"900 K": 5.7e-05}, "b": {"900 K": 1.7e-05}, "c": {"900 K": null}}, "undoped_carriers_of_each_sign_per_cm3": {"900 K": 1200000000000000.0}, "fermi_level_below_the_valence_band_top_eV": {"300 K": [-0.12, -0.06, 0.01, 0.13], "600 K": [-0.29, -0.17, -0.05, 0.12], "900 K": [-0.49, -0.31, -0.13, 0.09]}, "conductivity_mass_in_electron_masses": {"300 K": [1.6, 1.6, 1.7, 2.2], "600 K": [2.0, 2.0, 2.0, 2.5], "900 K": [2.4, 2.4, 2.5, 3.0]}, "seebeck_mass_in_electron_masses": {"300 K": [2.2, 2.2, 2.2, 1.8], "600 K": [2.0, 2.0, 2.0, 1.7], "900 K": [1.9, 1.9, 1.8, 1.6]}, "highest_power_factor_over_relaxation_time_1e10_W_per_m_K2_s": {"300 K": 8.1, "600 K": 14, "900 K": 18}, "doping_at_that_power_factor_per_cm3": {"300 K": 2e+20, "600 K": 4e+20, "900 K": 5e+20}, "seebeck_coefficient_at_that_power_factor_microvolt_per_K": {"300 K": 147, "600 K": 177, "900 K": 184}, "gap_of_these_bands_eV": 1.99}, "structure": {"cell": {"a": 7.264, "b": 11.532, "c": 11.602}, "sites": [["Ba", "4c", 0.0963, 0.25, 0.2341], ["Ba", "8d", 0.0784, 0.0772, 0.8614], ["Al", "8d", 0.0582, 0.125, 0.536], ["P", "4c", 0.3074, 0.25, 0.4721], ["P", "4c", 0.4096, 0.25, 0.8308], ["P", "8d", 0.1531, 0.5568, 0.6128]], "relaxed_in": "r²SCAN+rVV10", "starting_structure": "a calculated one from the Materials Project"}, "ground_state": {"method": "r²SCAN+rVV10", "program": "dft", "energy_above_hull_meV_per_atom": 0, "magnetic_order": "none"}, "notes_on_the_results": {"notes": ["The bands are r²SCAN's, corrected by a fit to HSE06's own levels at 33 k-points. Near the edges the fit misses a point that is left out of it by about 7 meV, on average.", "The bands have a gap of 1.99 eV, against a gap of 1.59 eV in r²SCAN with spin–orbit coupling.", "Within 0.3 eV of their top, the valence bands have maxima at Γ (one valley), at a point near k = (0, 0, 0.28) (2 valleys) and at a point near k = (0, 0, 0.11) (2 valleys, 0.07 eV lower). Here k is in the reciprocal axes of the conventional cell. Valleys with a barrier of under 15 meV between them count as one. Where two bands cross, the interpolation can make the crossing look like a valley.", "The sums count the calculated bands' states within 1.2 eV of the band edges, with BoltzTraP2's limit on the Fermi function's argument (fd._FD_XMAX) set to 60. For the second set, our script finds the mean squared velocity at each energy in bins of 0.005 meV, on up to eight randomly shifted k-meshes.", "BoltzTraP2 interpolated the bands from 215 k-points that symmetry leaves distinct, and misses further points near the edges by about 2 meV. The crystal's lattice planes lie up to 11.6 Å apart, so each k-point near a band edge was put on a line of 12 across the zone, at right angles to those planes. As a check, the sums were repeated with lines of half as many, and with a Fourier series that is smoother from one line to the next, each time with other random shifts. That changes the given tables of Seebeck coefficients and conductivities by 5% or less, with a coefficient's size taken as at least 86 μV/K and at most 500. Any that it changes by over 5%, or doesn't give, is null, as is an axis's coefficient wherever its conductivity is. So is any mass or power factor that rests on one, or itself changes by over 10%, or whose best doping isn't settled.", "The undoped values hang on the gap, and the coefficient above all on the assumption that electrons and holes have the same relaxation time. At 900 K they hold only for a perfect crystal, since a real one's defects can outnumber so few carriers. At 300 and 600 K so few carriers cross the gap that they aren't given.", "The remaining notes are on the crystal's structure and ground state.", "An estimate puts this formula's other structure higher. It rests on a stored DFT result in the DFT code's r²SCAN, shifted by a fit to the scale of the DFT code's r²SCAN+rVV10. Only the shift depends on a structure that a learned potential relaxed."]}, "run_times": {"this_property": ["r²SCAN single point (36 atoms, 12 k-points): 25 s on 4 vCPUs (AMD EPYC).", "r²SCAN single point (36 atoms, 54 k-points): 16 s on 16 vCPUs (AMD EPYC).", "r²SCAN single point with band energies, 2 runs (36 atoms, 12 k-points): 14 s (bands at 12 k-points) and 33 s (bands at 47 k-points) on 16 vCPUs (AMD EPYC).", "r²SCAN+SOC single point with band energies, 5 runs (36 atoms, 12 k-points): from 39 s (bands at 3 k-points) to 3.5 min (bands at 64 k-points) on 16 vCPUs (Intel Xeon), summing to 7.4 min.", "Gaussian-process model of a hybrid's correction to the bands, 3 runs: 1 to 2 s each on 4 vCPUs (AMD EPYC), summing to 4 s.", "HSE06+SOC single point with band energies, 4 runs (36 atoms, 4 k-points, light settings): from 4.3 min (bands at 6 k-points) to 6.2 min (bands at 9 k-points) on 32 vCPUs (Intel Xeon), summing to 20 min.", "r²SCAN+SOC single point with band energies, 3 runs (36 atoms, 12 k-points): from 3.2 min (bands at 45 k-points) to 16 min (bands at 46 k-points) on 16 vCPUs (Intel Xeon), summing to 22 min.", "BoltzTraP2, band interpolation and Boltzmann transport, 3 runs (36 atoms, 31 bands): from 18 s to 25 s (both of those: 215 irreducible k-points) on 4 vCPUs (Intel Xeon), summing to 65 s.", "BoltzTraP2, band interpolation and search for valleys (36 atoms, 31 bands, 85 irreducible k-points): 5 s on 4 vCPUs (Intel Xeon).", "Together these used 19 vCPU-hours."]}}